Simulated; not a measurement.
{"formula": "YFeO4", "space_group": "I4_1/amd", "property": "Bader charges", "method": {"name": "r²SCAN+U (U = 2.5 eV on Fe), with Bader's analysis of the density", "program": "our DFT code", "known_error": "In our tests on over 100 crystals, our DFT code's and VASP's mean charges of an element differed by 0.01 e in the median, and by about 0.3 e at most, in perchlorates, where our DFT code's match a calculation with all the electrons."}, "notes": ["A Bader charge is not an oxidation state: in a salt it's usually smaller, and in an alloy it also counts how the atoms share the space.", "Our own script averages the atoms' charges, and gives any maximum of the density on a bond between two like atoms of a non-metal or metalloid to those atoms.", "The remaining notes are on the crystal's structure and ground state.", "In our tests on oxides, the gap in r²SCAN with a U missed measured ones by 0.5 eV on average, and was about as often too wide as too narrow.", "r²SCAN+U can choose the wrong magnetic order, or give one to a crystal that really has none."], "structure": {"origin_choice": 2, "cell": {"a": 7.062, "c": 6.351}, "sites": [["Y", "4a", 0, 0.75, 0.125], ["Fe", "4b", 0, 0.25, 0.375], ["O", "16h", 0, 0.0743, 0.1894]], "relaxed_in": "r²SCAN+U (U = 2.5 eV on Fe)", "starting_structure": "a calculated one from the Alexandria database"}, "values": {"mean_charges_e": {"Y": 2.31, "Fe": 1.9, "O": -1.05}, "mean_basin_volumes_Å3": {"Y": 11.8, "Fe": 8.4, "O": 14.7}}, "ground_state": {"method": "r²SCAN+U", "program": "our DFT code", "energy_above_hull_meV_per_atom": 204, "magnetic_order": "ferromagnetic"}, "notes_on_the_results": {"notes": ["The remaining notes are on the crystal's structure and ground state.", "The gap depends on the magnetic order: on the k-points of the final runs in r²SCAN+U, an order with opposed spins at +5.9 meV per Fe has a gap about 0.5 eV wider than the given order's."]}, "run_times": {"this_property": ["Our DFT code, r²SCAN+U single point with Bader charges (12 atoms, 256 k-points, spin-polarised): 36 s on 4 vCPUs (AMD EPYC)."]}}